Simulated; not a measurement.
{"material": "amorphous Sr₀.₆Hf₀.₄O₁.₄ on 4H-SiC", "family": "amorphous insulators on GaN and silicon carbide", "design": {"channel": "4H-SiC", "host": "Sr", "guest": "Hf", "share": 0.4, "nitrogen": 0}, "what": "one cell of amorphous Sr₀.₆Hf₀.₄O₁.₄", "formula": "Hf17Sr25O59", "method": "Quenched from the melt with the learned potential PET-MAD, which also gave the vibrations, and relaxed with its cell in r²SCAN (our DFT code). The gap with vibrations is from one snapshot, so its difference from the gap at rest is noisy. A gap is at Γ. It passes over one filled level for every 20 anions, and up to as many empty ones that are spread over fewer than ten atoms. The optical permittivity is from r²SCAN in VASP.", "check_against_measurements": {"summary": "Barriers for holes were compared with 18 photoemission values from three groups, mostly of simple oxides on GaN. A change of insulator within one group's values was 0.63 eV off, against 1.03 eV for predicting no change, but among the metal oxides alone it was hardly better than predicting no change. Barriers for electrons failed the same check (1.6 eV off, no better than no change), and oxynitrides, the interface's own dipole and the other properties are unchecked.", "properties": {"barrier for holes": {"bar": "missed, with an error in a change of 0.63 eV, where 0.5 was allowed and predicting no change gives 1.03", "least_change_taken_as_resolved": "0.65 eV"}}, "failed": {"barrier for electrons": "an error in a change of 1.63 eV, against a bar of 0.50 and 1.60 for predicting no change"}}, "known_limit": "Against 12 measured cases on GaN and SiC, ten of this method's conduction edges were within about 0.8 eV, as often high as low. MgO's was about 3 eV too low, and that of an oxide of Al and Ti 1.5 eV too high. So a change in the barrier for electrons between insulators was no better than predicting none.", "caveats": ["By our own rule, a cell is partly crystallised if its cations' strongest Bragg peak is over half a perfect crystal's. Glassy ones have 0.15 to 0.4 of it, and some lie between.", "The hybrid's gaps of these glasses can miss those of real films by about 2 eV either way. Silica's is 9.9 eV against a measured 8.9 (Afanas'ev and Stesmans, 2000), and MgO's barriers on GaN are 2.3 eV for holes and 0.1 for electrons, against a measured 1.2 and 2.8 (Supardan and colleagues, 2019)."], "quench_ps": 13.8, "partly_crystallised": false, "density_g_cm3": 6.109, "optical_permittivity_zz": 3.353, "gap_ev": {"r2scan": 3.785, "hse06": 4.743, "dielectric_dependent_pbe0": 5.901, "dielectric_dependent_pbe0_with_vibrations": 5.527}, "cations": {"Hf": {"anions_around": 5.412, "median_bond_angstrom": 2.055}, "Sr": {"anions_around": 6.28, "median_bond_angstrom": 2.556}}, "largest_force_left_ev_angstrom": 0.032, "structure_from_learned_potential": {"lattice_angstrom": [[11.964, 0.0, 0.0], [0.0, 11.964, 0.0], [0.0, 0.0, 11.964]], "sites_fractional": [["O", 0.028, 0.1466, 0.0555], ["O", 0.1951, 0.7709, 0.7144], ["Sr", 0.2806, 0.8266, 0.9046], ["O", 0.0756, 0.3704, 0.5157], ["Sr", 0.8524, 0.1119, 0.2344], ["Sr", 0.6755, 0.458, 0.5805], ["O", 0.2524, 0.3153, 0.8194], ["Sr", 0.3227, 0.3474, 0.076], ["O", 0.3783, 0.4626, 0.2329], ["O", 0.3086, 0.1403, 0.0273], ["Hf", 0.9179, 0.998, 0.6467], ["O", 0.6799, 0.0343, 0.3245], ["Sr", 0.5939, 0.8431, 0.2751], ["O", 0.0124, 0.8981, 0.5419], ["O", 0.319, 0.2381, 0.4903], ["Hf", 0.2149, 0.5121, 0.8801], ["Hf", 0.7997, 0.2645, 0.7524], ["Sr", 0.5332, 0.0108, 0.732], ["O", 0.8622, 0.5137, 0.4706], ["Hf", 0.5581, 0.2942, 0.8471], ["O", 0.5129, 0.2969, 0.0029], ["Sr", 0.8918, 0.2665, 0.4875], ["Sr", 0.843, 0.5154, 0.8609], ["Hf", 0.2978, 0.1514, 0.8625], ["O", 0.557, 0.6193, 0.5831], ["O", 0.135, 0.1163, 0.8306], ["O", 0.12, 0.92, 0.0095], ["O", 0.9107, 0.1469, 0.719], ["O", 0.7085, 0.1422, 0.0893], ["O", 0.4437, 0.1941, 0.7766], ["Sr", 0.7021, 0.7494, 0.6399], ["O", 0.8685, 0.6327, 0.6873], ["O", 0.3604, 0.5115, 0.9571], ["Hf", 0.0284, 0.0241, 0.9235], ["O", 0.7655, 0.9436, 0.6524], ["O", 0.0816, 0.6236, 0.5215], ["O", 0.4435, 0.7511, 0.9916], ["O", 0.7159, 0.3616, 0.8708], ["O", 0.0892, 0.1288, 0.5606], ["O", 0.4609, 0.2236, 0.2885], ["Sr", 0.6222, 0.2257, 0.4152], ["Sr", 0.4771, 0.5942, 0.1243], ["Hf", 0.7227, 0.0602, 0.9541], ["Hf", 0.9649, 0.5264, 0.6016], ["O", 0.7161, 0.2612, 0.6076], ["O", 0.8842, 0.3933, 0.6772], ["O", 0.8726, 0.6747, 0.214], ["Sr", 0.8237, 0.4812, 0.2791], ["O", 0.998, 0.9373, 0.2804], ["Hf", 0.4509, 0.5947, 0.46], ["Sr", 0.1888, 0.9641, 0.655], ["O", 0.5633, 0.8093, 0.7785], ["O", 0.087, 0.5302, 0.7363], ["O", 0.7232, 0.8218, 0.4447], ["O", 0.5634, 0.029, 0.5302], ["O", 0.4721, 0.6827, 0.3219], ["O", 0.3161, 0.4857, 0.4754], ["O", 0.1341, 0.6983, 0.2768], ["Sr", 0.4882, 0.5992, 0.8028], ["Hf", 0.5866, 0.8023, 0.9426], ["O", 0.5245, 0.4237, 0.4399], ["O", 0.1363, 0.4119, 0.0019], ["O", 0.5833, 0.9763, 0.9541], ["Hf", 0.1559, 0.245, 0.4449], ["O", 0.8962, 0.3803, 0.1117], ["O", 0.6675, 0.6523, 0.9278], ["Sr", 0.6929, 0.3435, 0.0911], ["O", 0.0085, 0.9334, 0.7755], ["Hf", 0.219, 0.641, 0.6223], ["Sr", 0.1725, 0.0542, 0.1706], ["O", 0.9351, 0.3078, 0.8764], ["Sr", 0.493, 0.095, 0.1235], ["O", 0.6766, 0.1552, 0.8242], ["O", 0.534, 0.4166, 0.7401], ["Sr", 0.1585, 0.5192, 0.3517], ["Sr", 0.0128, 0.73, 0.8088], ["O", 0.6769, 0.8075, 0.095], ["O", 0.1621, 0.6582, 0.9362], ["Hf", 0.0455, 0.0113, 0.4177], ["O", 0.211, 0.9889, 0.4067], ["Sr", 0.0745, 0.2828, 0.7243], ["O", 0.3081, 0.549, 0.7299], ["O", 0.87, 0.0589, 0.4813], ["O", 0.7793, 0.2875, 0.3226], ["O", 0.0425, 0.1666, 0.3412], ["O", 0.3292, 0.7061, 0.514], ["Sr", 0.0478, 0.7368, 0.1052], ["Hf", 0.0068, 0.3105, 0.0204], ["Sr", 0.9516, 0.7493, 0.3868], ["Hf", 0.714, 0.9797, 0.4773], ["O", 0.6822, 0.5405, 0.1406], ["Hf", 0.7701, 0.6706, 0.0816], ["Sr", 0.4015, 0.0619, 0.4091], ["O", 0.3313, 0.9982, 0.796], ["O", 0.4134, 0.9503, 0.2432], ["O", 0.2179, 0.3197, 0.3055], ["Sr", 0.3634, 0.3625, 0.6509], ["Hf", 0.3833, 0.3564, 0.3561], ["O", 0.867, 0.9875, 0.9557], ["Sr", 0.2903, 0.804, 0.3338], ["O", 0.9001, 0.6687, 0.9759]]}, "structure_after_r2scan": {"lattice_angstrom": [[12.133, 0.06, 0.281], [0.06, 12.078, 0.164], [0.281, 0.164, 11.451]], "sites_fractional": [["O", 0.0268, 0.1427, 0.07], ["O", 0.205, 0.778, 0.6848], ["Sr", 0.2873, 0.8204, 0.8848], ["O", 0.0836, 0.3625, 0.5057], ["Sr", 0.8528, 0.0877, 0.2158], ["Sr", 0.6889, 0.4582, 0.5901], ["O", 0.2463, 0.3187, 0.8222], ["Sr", 0.3199, 0.3511, 0.0772], ["O", 0.3741, 0.4679, 0.2382], ["O", 0.3106, 0.1461, 0.0346], ["Hf", 0.9103, 0.0046, 0.6653], ["O", 0.6826, 0.0262, 0.3255], ["Sr", 0.6033, 0.8406, 0.2869], ["O", 0.0002, 0.8974, 0.5522], ["O", 0.3149, 0.246, 0.4982], ["Hf", 0.2058, 0.5156, 0.8752], ["Hf", 0.8044, 0.257, 0.7641], ["Sr", 0.5264, 0.0206, 0.7449], ["O", 0.8822, 0.4987, 0.4577], ["Hf", 0.5617, 0.3006, 0.8557], ["O", 0.5192, 0.322, 0.0198], ["Sr", 0.8926, 0.2758, 0.4693], ["Sr", 0.8732, 0.4987, 0.8716], ["Hf", 0.2905, 0.1558, 0.8655], ["O", 0.5626, 0.6177, 0.5764], ["O", 0.1289, 0.1205, 0.8362], ["O", 0.1284, 0.9244, 0.0093], ["O", 0.8693, 0.1019, 0.8108], ["O", 0.7111, 0.1382, 0.0746], ["O", 0.4419, 0.2062, 0.7944], ["Sr", 0.6965, 0.7467, 0.6644], ["O", 0.8645, 0.6152, 0.6758], ["O", 0.3526, 0.5177, 0.9489], ["Hf", 0.0207, 0.0224, 0.9348], ["O", 0.756, 0.9431, 0.6715], ["O", 0.0913, 0.6202, 0.5193], ["O", 0.4224, 0.7604, 0.042], ["O", 0.7227, 0.3668, 0.8632], ["O", 0.0233, 0.1242, 0.5982], ["O", 0.4675, 0.223, 0.2953], ["Sr", 0.6264, 0.223, 0.4216], ["Sr", 0.4992, 0.566, 0.1041], ["Hf", 0.7397, 0.0484, 0.9429], ["Hf", 0.9734, 0.513, 0.5958], ["O", 0.7298, 0.2556, 0.6107], ["O", 0.8957, 0.3763, 0.6708], ["O", 0.8666, 0.6886, 0.2034], ["Sr", 0.8348, 0.4907, 0.2633], ["O", 0.0114, 0.9386, 0.2863], ["Hf", 0.4667, 0.5886, 0.4462], ["Sr", 0.1777, 0.9771, 0.6596], ["O", 0.5059, 0.8127, 0.7959], ["O", 0.0707, 0.509, 0.7515], ["O", 0.7122, 0.8212, 0.4643], ["O", 0.5604, 0.0386, 0.5371], ["O", 0.507, 0.6627, 0.2969], ["O", 0.3199, 0.4963, 0.4778], ["O", 0.1388, 0.6949, 0.2587], ["Sr", 0.4795, 0.6017, 0.7934], ["Hf", 0.5585, 0.8089, 0.9594], ["O", 0.5241, 0.416, 0.4432], ["O", 0.1356, 0.4155, 0.0111], ["O", 0.5925, 0.9752, 0.9485], ["Hf", 0.1604, 0.2342, 0.4307], ["O", 0.9026, 0.3878, 0.0973], ["O", 0.643, 0.6699, 0.9216], ["Sr", 0.7046, 0.3339, 0.1035], ["O", 0.0055, 0.9291, 0.7863], ["Hf", 0.2382, 0.6497, 0.5892], ["Sr", 0.1784, 0.0458, 0.173], ["O", 0.9435, 0.2986, 0.8773], ["Sr", 0.4991, 0.0991, 0.1228], ["O", 0.6647, 0.1643, 0.8317], ["O", 0.5378, 0.4204, 0.7401], ["Sr", 0.1702, 0.514, 0.3361], ["Sr", 0.0152, 0.7277, 0.7734], ["O", 0.6691, 0.8125, 0.0947], ["O", 0.154, 0.6642, 0.9196], ["Hf", 0.0245, 0.0207, 0.4275], ["O", 0.1908, 0.0543, 0.438], ["Sr", 0.0808, 0.2873, 0.7193], ["O", 0.3005, 0.5573, 0.718], ["O", 0.8583, 0.0576, 0.481], ["O", 0.7711, 0.2946, 0.3052], ["O", 0.0294, 0.1746, 0.3432], ["O", 0.3486, 0.7127, 0.4739], ["Sr", 0.0421, 0.7438, 0.0862], ["Hf", 0.0163, 0.3041, 0.0225], ["Sr", 0.9709, 0.7492, 0.3813], ["Hf", 0.7091, 0.978, 0.49], ["O", 0.7024, 0.539, 0.1168], ["Hf", 0.7684, 0.6832, 0.0667], ["Sr", 0.3971, 0.0576, 0.4214], ["O", 0.3251, 0.0095, 0.7898], ["O", 0.407, 0.9546, 0.2496], ["O", 0.2283, 0.3081, 0.2927], ["Sr", 0.3691, 0.3692, 0.6555], ["Hf", 0.3888, 0.3531, 0.3625], ["O", 0.8725, 0.976, 0.0124], ["Sr", 0.3283, 0.7698, 0.2524], ["O", 0.8937, 0.6815, 0.9503]]}, "run_times": ["r²SCAN and HSE06 on the channel's crystal in our DFT code (8 atoms): 8 s on 16 vCPUs (Intel Xeon).", "melt, quench and vibrations of the glass with PET-MAD, 6 runs (101 atoms): 1,459 to 1,551 s each on 4 vCPUs (AMD EPYC).", "r²SCAN relaxation of the glass in our DFT code, 6 runs (101 atoms): 190 to 636 s each on 16 vCPUs (AMD EPYC, Intel Xeon).", "levels of the glass in our DFT code, once with HSE06 and twice with dielectric-dependent PBE0, 6 runs (101 atoms): 449 to 887 s each on 16 vCPUs (AMD EPYC, Intel Xeon).", "melt and quench of the insulator on the channel with PET-MAD, 10 runs (276 atoms): 640 to 2,003 s each on 16 vCPUs (AMD EPYC, Intel Xeon).", "r²SCAN relaxation of the stack in our DFT code, 10 runs (372 atoms): 292 to 755 s each on 16 vCPUs (AMD EPYC, Intel Xeon)."]}